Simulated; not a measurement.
{"formula": "Pb2MgUO6", "space_group": "P2_1/c", "property": "spin–orbit splittings at the band edges", "method": {"name": "r²SCAN with spin–orbit coupling", "program": "dft", "known_error": "In our tests on 11 semiconductors with no atom heavier than tellurium, r²SCAN's split-off energies were typically 5% under the measured ones (in Carrier and Wei, arXiv:cond-mat/0403409), while its gaps are usually too narrow, and its spin splittings have had only one test against measurement (Sakano et al., arXiv:1205.3005)."}, "notes": ["The bands, and so the gap, were made self-consistent with spin–orbit coupling, with no atom moved.", "The crystal has an inversion, which with time reversal keeps every level twofold, so no band's spins are split.", "Coordinates of k are in the reciprocal axes of the conventional cell.", "The remaining notes are on the crystal's structure and ground state.", "Where empty 5f levels set the gap, that in r²SCAN can be far narrower than a hybrid functional's, and we haven't tested it against measurement.", "With spin–orbit coupling a gap in r²SCAN is usually too narrow, so it needn't be nearer the real one than the gap without."], "caution": "The crystal's structure or ground state is in some doubt; see the notes after the results.", "structure": {"cell": {"a": 5.784, "b": 5.813, "c": 10.135, "beta": 124.03}, "sites": [["Pb", "4e", 0.2256, 0.0373, 0.7414], ["Mg", "2a", 0, 0, 0], ["U", "2d", 0.5, 0, 0.5], ["O", "4e", 0.1831, 0.0218, 0.2481], ["O", "4e", 0.2226, 0.7, 0.0196], ["O", "4e", 0.3253, 0.2154, 0.028]], "relaxed_in": "r²SCAN", "starting_structure": "a calculated one from the Materials Project"}, "values": {"r²SCAN_gap_without_the_coupling_eV": 1.47, "r²SCAN_gap_with_the_coupling_eV": 1.3, "valence_top_at": "zone-boundary point k = (0.5, 0.5, −0.5)", "conduction_bottom_at": "near k = (0.36, 0.5, −0.66)", "valence_spin_splitting_meV": 0, "valence_spin_splitting_coefficient_α_eV_Å": 0, "conduction_spin_splitting_meV": 0, "conduction_spin_splitting_coefficient_α_eV_Å": 0}, "ground_state": {"method": "r²SCAN", "program": "dft", "energy_above_hull_meV_per_atom": 40, "magnetic_order": "none"}, "notes_on_the_results": {"notes": ["Without the coupling, neither edge is a threefold level that lies clear of the other bands, so no split-off energy is given.", "The remaining notes are on the crystal's structure and ground state.", "Started from a learned potential's guess instead, DFT relaxes the crystal into another form, with space group C2/m and 14.14 Å³ per atom, which is 5 meV per atom lower."]}, "run_times": {"this_property": ["r²SCAN+SOC single point with band energies (20 atoms, 36 k-points, with a search for the band edges over many further k-points): 8.6 min on 16 vCPUs (AMD EPYC)."]}}